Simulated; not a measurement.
{"formula": "SrCo2Si2", "space_group": "Cmcm", "property": "electric field gradients and quadrupole couplings", "method": {"name": "r²SCAN", "program": "dft", "known_error": "In our tests on 74 crystals, none a known magnet or with a U, 83 quadrupole couplings lay typically 10% from the measured ones, but small ones can be far off, and in four salts with nearly degenerate d orbitals Fe's Mössbauer splittings were mostly 1.6 to 3 times too large."}, "notes": ["The gradients are for atoms at rest. Vzz is the tensor's principal value of largest size. A coupling is the size of eQVzz/h, for the isotope's tabulated quadrupole moment Q (Stone, IAEA, INDC(NDS)-0833, 2021).", "The gradients are those of the magnetic state, whose order, uneven filling of the orbitals or slight distortion can give a site a gradient or an asymmetry that the structure's symmetry forbids. Where it makes a site's atoms differ, the largest is given. An NQR line leaves out the hyperfine field of that order, which would split it.", "The remaining notes are on the crystal's structure and ground state.", "r²SCAN puts the magnetic metals Cr, Fe and Co too low in energy beside many of their compounds, so one that has been made can seem unstable, most of all where that element is among its competing phases."], "caution": "Some of these results are doubtful; see the notes after them.", "values": {"sites": {"Sr": {"Vzz_1e21_V_per_m2": -9.07, "asymmetry": 0.36, "isotope": "87Sr", "quadrupole_coupling_size_MHz": 66.9, "highest_NQR_line_MHz": 11.0}, "Co": {"Vzz_1e21_V_per_m2": 4.69, "asymmetry": 0.54, "Vzz_axis": "at 65° to its shortest bond (to Si)", "isotope": "59Co", "quadrupole_coupling_size_MHz": 47.7, "highest_NQR_line_MHz": 9.91}, "Si": {"Vzz_1e21_V_per_m2": 6.06, "asymmetry": 0.59}}}, "structure": {"cell": {"a": 6.564, "b": 5.33, "c": 10.484}, "sites": [["Sr", "4c", 0, 0.2086, 0.25], ["Co", "8e", 0.2124, 0, 0], ["Si", "8f", 0, 0.3033, 0.5578]], "relaxed_in": "r²SCAN", "starting_structure": "a calculated one from the Alexandria database"}, "ground_state": {"method": "r²SCAN", "program": "dft", "energy_above_hull_meV_per_atom": 75, "magnetic_order": "antiferromagnetic"}, "notes_on_the_results": {"notes": ["By Löwdin's projections, Co's d orbitals hold 8.05 electrons, and dxy + dx²−y² − (dxz + dyz)/2 − dz² is −0.16, with z along the axis of Vzz. These counts move charge from anions to cations, so they compare only between sites with like neighbours, and to about 0.03 electron. A positive imbalance makes Vzz more positive, but uneven p orbitals, which aren't counted, often outweigh it.", "At Sr and Si, a coarser mesh of k-points may change the gradient by up to a quarter, or by 0.04 × 10²¹ V/m² where it is small.", "The remaining notes are on the crystal's structure and ground state.", "The crystal lies 75 meV per atom above another structure of this formula, one from the Materials Project in space group I4/mmm.", "DFT often gives a metal weak moments that the real one lacks, so this one's may not be real."]}, "run_times": {"this_property": ["r²SCAN single point with electric field gradients, 2 runs (10 atoms, spin-polarised): 80 s (1,014 k-points) and 4.5 min (2,400 k-points) on 16 vCPUs (Intel Xeon).", "r²SCAN single point (10 atoms, 512 k-points, spin-polarised): 87 s on 16 vCPUs (Intel Xeon).", "Together these used 1.9 vCPU-hours."]}}